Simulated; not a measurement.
{"property": "hyperfine couplings of a paramagnetic defect, as ESR and ENDOR would see them", "host": "α-Al₂O₃", "formula": "Al2O3", "defect": "N on a site of O next to N on a site of O", "symbol": "N_O–N_O", "charge": 2, "spin_S": "1", "method": "Every coupling is calculated by DFT, and not measured, in the plane-wave PAW program VASP 6.6.1 (a patched build), with the tensors as in Szász, Hornos, Marsman and Gali (Phys. Rev. B 88, 075202). Each is under its method's name: the screened hybrid HSE06; DD-PBE0, an unscreened hybrid with a share of 1/ε∞ = 0.322 of exact exchange (with ε∞ from r²SCAN in our DFT code); the meta-GGA r²SCAN; or the GGA PBEsol. With less exact exchange a trapped carrier tends to spread further. The cell has 190 sites, on r²SCAN's lattice from our DFT code, with the Γ point alone, a cutoff of 400 eV and the PAW files Al_GW, N and O. The starting structure and the spin came from an earlier search over sites, shapes and spins, in r²SCAN and HSE06 in our DFT code. HSE06 relaxed it at that spin, aiming at forces under 0.05 eV/Å. Each method was then made self-consistent at that one structure and spin, from HSE06's orbitals. The contact term includes VASP's perturbative term for the core's polarisation at N and O, which VASP finds with a GGA's potential in every method. It leaves out the frozen core's polarisation at Al. The calculation is scalar-relativistic, with no spin–orbit coupling, and so has no g shift and no orbital term. It has no vibrations either. Nuclear spins, moments and abundances are from EasySpin's table, after Stone (IAEA INDC(NDS)-0658 and 0650).", "lab_check": "For nuclei other than transition-metal guests' own, the method passed its check against 73 measured couplings of 45 centres: HSE06's median error in a coupling's size was 7%, with 65 within 30%. DD-PBE0's was 7%, r²SCAN's 10% and PBEsol's 19%. HSE06's median error in 16 measured quadrupole couplings' sizes was 8%, and 58 of 71 centres had the point group of their source's model. Signs weren't checked, and many of the measured values were read from abstracts or from others' tables. Another 8 measured centres have no finished calculation.", "known_error": "In tests in HSE06 on a few centres, the largest coupling of the atom with the most spin changed by up to 7% in a cell twice as large (5 centres, in SiC, AlN, Si₃N₄ and HfO₂), by up to 3% with a higher cutoff and finer grids (9 centres), and by under 1% when relaxed further (10). In the first two of those tests, weaker couplings changed by up to 11% and 6%. All of those were at the Γ point. For five more centres in smaller cells of InGaZnO₄, In₂O₃ and ZnO, three of them at a mean-value point, the higher cutoff and finer grids changed none by over 4%. In narrower gaps the spin reaches further, and the errors are larger: for Se⁺ in Si, in PBEsol, 512 sites on a mesh changed the nearest Si's coupling by about 20%, and a weaker one by over a factor of two. Each PAW file was tested on a few small radicals or free ions, against all-electron X2C in PySCF in the same functional, with the coupling's operator by our own code. Each isotope below has VASP's error in a for the worst test with s-like spin, and for the worst with pure p or d spin, whose a comes from polarisation alone, where there was such a test. Those errors are percentages of the all-electron HSE06 value, and a positive one lies on the side away from zero. With p or d spin, much of r²SCAN's and PBEsol's difference from HSE06 in a is this error in the core's treatment, so b and the atoms' spins compare the functionals more fairly. The field gradients weren't tested in that way. Quadrupole couplings of B, Zn, Ga, Ge and In may be somewhat off. Searching 61 defects again, with three times the random moves, found a lower state at 7 of their 183 stable charges (4%).", "definitions": "Couplings are for H = S·A·I, with the state's whole spin S, and include the sign of the isotope's magnetic moment. The isotropic part a is the contact term. The axial part b is half of the dipolar principal value of largest size, so an axial tensor has a + 2b along its axis and a − b across it. At g = 2, 28.0 MHz splits a line by 1 mT. Vzz is the electric field gradient's principal value of largest size, and η is |Vxx − Vyy|/|Vzz|. In the methods other than HSE06, b and Vzz are from the principal values whose axes lie nearest to HSE06's. An atom's spin is the net spin, in electrons, of all the space that is nearer to it than to any other atom, so a vacancy's is shared among its neighbours. The parts by angular momentum are those within its PAW sphere, which misses much of a diffuse orbital and can take in some of a neighbour's. Places are in Å from the defect's middle. They and the axes are in the Cartesian frame of the primitive cell below. A small v is a vacancy.", "notes": ["The quadrupole coupling of Al may be somewhat too small, through its PAW file."], "structure_in_HSE06": {"in_words": "One N lies 0.90 Å from a 4-fold site of O, with 1 N at 1.28 Å, 3 Al at 1.94 to 2.25 Å and 3 O at 2.47 to 2.52 Å. One N lies 0.66 Å from a 4-fold site of O, with 1 N at 1.28 Å, 3 Al at 2.01 to 2.12 Å and 4 O at 2.48 to 2.59 Å. Those two atoms are 1.28 Å apart.", "atoms_as_element_x_y_z_spin": ["N 0.19 0.34 0.51 0.81", "N -0.19 -0.34 -0.51 0.79", "Al 1.60 -0.98 0.32 0.04", "Al -1.07 0.77 -1.94 0.04", "Al -1.14 0.58 2.05 0.03", "Al -1.08 -2.21 -0.04 0.03", "Al 1.43 2.03 -0.29 0.03", "O -0.25 2.19 -1.07 0.02", "O -1.83 -0.94 1.25 0.02", "O 2.16 0.48 -1.06 0.03", "O 0.49 -2.16 1.16 0.03"]}, "spin_on_all_atoms_by_element": {"HSE06": {"Al": 0.19, "N": 1.6, "O": 0.22}, "DD-PBE0": {"Al": 0.18, "N": 1.62, "O": 0.2}, "r²SCAN": {"Al": 0.18, "N": 1.57, "O": 0.25}, "PBEsol": {"Al": 0.21, "N": 1.5, "O": 0.3}}, "isotopes": {"¹⁴N": {"I": "1", "γ/2π_MHz/T": 3.078, "Q_barn": 0.02044, "natural_abundance_percent": 99.632, "tests_on_radicals": {"with s-like spin": {"all_electron_a_in_HSE06_MHz": 127, "VASP's_error_percent": {"HSE06": 2, "r²SCAN": 13, "PBEsol": 5}}, "with pure p spin": {"all_electron_a_in_HSE06_MHz": 26.2, "VASP's_error_percent": {"HSE06": 6, "r²SCAN": 67, "PBEsol": 22}}, "VASP's_error_in_b_in_HSE06_percent": 3}}, "²⁷Al": {"I": "5/2", "γ/2π_MHz/T": 11.103, "Q_barn": 0.1466, "natural_abundance_percent": 100.0, "tests_on_radicals": {"with s-like spin": {"all_electron_a_in_HSE06_MHz": 640, "VASP's_error_percent": {"HSE06": -1, "r²SCAN": -5, "PBEsol": 0}}, "with pure p spin": {"all_electron_a_in_HSE06_MHz": -118, "VASP's_error_percent": {"HSE06": 4, "r²SCAN": 11, "PBEsol": -4}}, "VASP's_error_in_b_in_HSE06_percent": 0}}, "¹⁷O": {"I": "5/2", "γ/2π_MHz/T": -5.774, "Q_barn": -0.0256, "natural_abundance_percent": 0.038, "tests_on_radicals": {"with s-like spin": {"all_electron_a_in_HSE06_MHz": -275, "VASP's_error_percent": {"HSE06": 3, "r²SCAN": 15, "PBEsol": 6}}, "with pure p spin": {"all_electron_a_in_HSE06_MHz": -58.8, "VASP's_error_percent": {"HSE06": 5, "r²SCAN": 69, "PBEsol": 19}}, "VASP's_error_in_b_in_HSE06_percent": 2}}}, "about_the_shells": "No symmetry was imposed on the runs. The approximate point group has those of the crystal's operations that keep the nearby atoms within 0.07 Å (0.2 Å in a flexible network, if its bonds match), and the main spins and their couplings within 15%, in HSE06 or on a mesh if one was run. Spins and tensors are averaged over it, since the supercell and its k-point often have less symmetry than the defect. Where they split like nuclei by more than that, the group found is too low. A shell is the nuclei of one element that lie about as far from the defect's middle and whose principal values match within about 5% of the largest, by symmetry or by chance. Its values are their mean, and its place, neighbours and axis are those of one of them. Only the defect's own atoms, those with the most spin and the most strongly coupled are given, and none that lies nearly as close to the defect's image in the next cell. The values are for one frozen structure, whose spin can be gathered on fewer atoms than ESR finds. A real centre that hops or tunnels between like distortions shows their average, and one on another of the host's sites may differ.", "approximate_point_group": "C1", "shells": [{"nucleus": "¹⁴N", "count": 1, "role": "the defect's own and the one with the most spin in HSE06", "place_Å": "0.19 0.34 0.51", "neighbours": "1 N at 1.28 Å and 3 Al at 1.94 to 2.25 Å", "spin_on_each_atom": {"HSE06": 0.805, "DD-PBE0": 0.817, "r²SCAN": 0.793, "PBEsol": 0.754}, "spin_in_its_sphere_in_HSE06": {"s": 0.017, "p": 0.536}, "isotropic_a_MHz": {"HSE06": 10.2, "DD-PBE0": 11.7, "r²SCAN": 19.6, "PBEsol": 5.34}, "core's_part_of_a_in_HSE06_MHz": -21.6, "axial_b_MHz": {"HSE06": -11.3, "DD-PBE0": -11.5, "r²SCAN": -11.2, "PBEsol": -10.2}, "principal_values_in_HSE06_MHz": [30.1, 12.8, -12.3], "axis_of_b_in_HSE06": "0.34 0.50 0.80", "quadrupole_coupling_eQVzz/h_MHz": {"HSE06": -1.57, "DD-PBE0": -1.66, "r²SCAN": -1.67, "PBEsol": -1.27}, "η_in_HSE06": 0.84}, {"nucleus": "¹⁴N", "count": 1, "role": "the defect's own", "place_Å": "-0.19 -0.34 -0.51", "from_the_nearest_atom_with_the_most_spin_Å": 1.28, "neighbours": "1 N at 1.28 Å and 3 Al at 2.01 to 2.12 Å", "spin_on_each_atom": {"HSE06": 0.792, "DD-PBE0": 0.802, "r²SCAN": 0.78, "PBEsol": 0.742}, "spin_in_its_sphere_in_HSE06": {"s": 0.016, "p": 0.525}, "isotropic_a_MHz": {"HSE06": 8.88, "DD-PBE0": 10.3, "r²SCAN": 18.1, "PBEsol": 4.31}, "core's_part_of_a_in_HSE06_MHz": -21.3, "axial_b_MHz": {"HSE06": -11.0, "DD-PBE0": -11.2, "r²SCAN": -11.0, "PBEsol": -9.97}, "principal_values_in_HSE06_MHz": [28.7, -13.2, 11.2], "axis_of_b_in_HSE06": "0.26 0.55 0.79", "quadrupole_coupling_eQVzz/h_MHz": {"HSE06": -1.59, "DD-PBE0": -1.68, "r²SCAN": -1.69, "PBEsol": -1.3}, "η_in_HSE06": 0.78}, {"nucleus": "²⁷Al", "count": 1, "place_Å": "-1.07 0.77 -1.94", "from_the_nearest_atom_with_the_most_spin_Å": 2.79, "neighbours": "5 O at 1.85 to 1.97 Å and 1 N at 2.01 Å", "spin_on_each_atom": {"HSE06": 0.035, "DD-PBE0": 0.035, "r²SCAN": 0.034, "PBEsol": 0.037}, "spin_in_its_sphere_in_HSE06": {"s": 0.006, "p": 0.013, "d": 0.008}, "isotropic_a_MHz": {"HSE06": 27.8, "DD-PBE0": 27.4, "r²SCAN": 27.6, "PBEsol": 30.5}, "axial_b_MHz": {"HSE06": 4.16, "DD-PBE0": 4.14, "r²SCAN": 4.02, "PBEsol": 4.14}, "principal_values_in_HSE06_MHz": [36.1, 23.7, 23.4], "axis_of_b_in_HSE06": "0.48 -0.53 0.70", "quadrupole_coupling_eQVzz/h_MHz": {"HSE06": 3.56, "DD-PBE0": 3.59, "r²SCAN": 3.35, "PBEsol": 3.43}, "η_in_HSE06": 0.3}, {"nucleus": "²⁷Al", "count": 1, "place_Å": "-1.14 0.58 2.05", "from_the_nearest_atom_with_the_most_spin_Å": 2.05, "neighbours": "5 O at 1.84 to 1.97 Å and 1 N at 2.05 Å", "spin_on_each_atom": {"HSE06": 0.034, "DD-PBE0": 0.033, "r²SCAN": 0.032, "PBEsol": 0.036}, "spin_in_its_sphere_in_HSE06": {"s": 0.005, "p": 0.012, "d": 0.008}, "isotropic_a_MHz": {"HSE06": 20.9, "DD-PBE0": 20.4, "r²SCAN": 21.3, "PBEsol": 24.3}, "axial_b_MHz": {"HSE06": 3.77, "DD-PBE0": 3.75, "r²SCAN": 3.64, "PBEsol": 3.76}, "principal_values_in_HSE06_MHz": [28.5, 17.3, 17.0], "axis_of_b_in_HSE06": "-0.70 0.11 0.71", "quadrupole_coupling_eQVzz/h_MHz": {"HSE06": 4.36, "DD-PBE0": 4.41, "r²SCAN": 4.09, "PBEsol": 4.16}, "η_in_HSE06": 0.42}, {"nucleus": "²⁷Al", "count": 1, "place_Å": "-1.08 -2.21 -0.04", "from_the_nearest_atom_with_the_most_spin_Å": 2.9, "neighbours": "5 O at 1.83 to 1.98 Å and 1 N at 2.12 Å", "spin_on_each_atom": {"HSE06": 0.034, "DD-PBE0": 0.033, "r²SCAN": 0.033, "PBEsol": 0.036}, "spin_in_its_sphere_in_HSE06": {"s": 0.004, "p": 0.01, "d": 0.007}, "isotropic_a_MHz": {"HSE06": 18.6, "DD-PBE0": 18.1, "r²SCAN": 18.9, "PBEsol": 22.1}, "axial_b_MHz": {"HSE06": 3.42, "DD-PBE0": 3.41, "r²SCAN": 3.3, "PBEsol": 3.37}, "principal_values_in_HSE06_MHz": [25.5, 15.3, 15.1], "axis_of_b_in_HSE06": "0.43 0.86 -0.27", "quadrupole_coupling_eQVzz/h_MHz": {"HSE06": 5.09, "DD-PBE0": 5.19, "r²SCAN": 4.71, "PBEsol": 4.59}, "η_in_HSE06": 0.49}, {"nucleus": "²⁷Al", "count": 1, "place_Å": "1.43 2.03 -0.29", "from_the_nearest_atom_with_the_most_spin_Å": 2.25, "neighbours": "5 O at 1.79 to 1.98 Å and 1 N at 2.25 Å", "spin_on_each_atom": {"HSE06": 0.027, "DD-PBE0": 0.027, "r²SCAN": 0.026, "PBEsol": 0.029}, "spin_in_its_sphere_in_HSE06": {"s": 0.002, "p": 0.007, "d": 0.006}, "isotropic_a_MHz": {"HSE06": 8.15, "DD-PBE0": 7.57, "r²SCAN": 8.7, "PBEsol": 12.2}, "axial_b_MHz": {"HSE06": 2.6, "DD-PBE0": 2.58, "r²SCAN": 2.53, "PBEsol": 2.62}, "principal_values_in_HSE06_MHz": [13.3, 5.68, 5.42], "axis_of_b_in_HSE06": "0.53 0.74 -0.41", "quadrupole_coupling_eQVzz/h_MHz": {"HSE06": 4.4, "DD-PBE0": 4.46, "r²SCAN": 4.16, "PBEsol": 4.21}, "η_in_HSE06": 0.29}, {"nucleus": "¹⁷O", "count": 1, "place_Å": "-2.65 0.54 -1.02", "from_the_nearest_atom_with_the_most_spin_Å": 3.24, "neighbours": "4 Al at 1.85 to 2.01 Å", "spin_on_each_atom": {"HSE06": 0.026, "DD-PBE0": 0.024, "r²SCAN": 0.031, "PBEsol": 0.036}, "spin_in_its_sphere_in_HSE06": {"s": 0.001, "p": 0.022}, "isotropic_a_MHz": {"HSE06": -5.53, "DD-PBE0": -5.59, "r²SCAN": -6.38, "PBEsol": -5.17}, "core's_part_of_a_in_HSE06_MHz": 1.78, "axial_b_MHz": {"HSE06": -2.48, "DD-PBE0": -2.33, "r²SCAN": -2.89, "PBEsol": -3.14}, "principal_values_in_HSE06_MHz": [-10.5, -3.09, -3.01], "axis_of_b_in_HSE06": "0.93 -0.27 0.24", "quadrupole_coupling_eQVzz/h_MHz": {"HSE06": 2.31, "DD-PBE0": 2.34, "r²SCAN": 2.13, "PBEsol": 2.01}, "η_in_HSE06": 0.4}, {"nucleus": "²⁷Al", "count": 1, "place_Å": "1.60 -0.98 0.32", "from_the_nearest_atom_with_the_most_spin_Å": 1.94, "neighbours": "4 O at 1.74 to 2.08 Å and 2 N at 1.94 to 2.08 Å", "spin_on_each_atom": {"HSE06": 0.042, "DD-PBE0": 0.041, "r²SCAN": 0.04, "PBEsol": 0.047}, "spin_in_its_sphere_in_HSE06": {"s": -0.001, "p": 0.007, "d": 0.017}, "isotropic_a_MHz": {"HSE06": -6.5, "DD-PBE0": -8.55, "r²SCAN": -3.77, "PBEsol": 3.32}, "axial_b_MHz": {"HSE06": 2.8, "DD-PBE0": 2.81, "r²SCAN": 2.7, "PBEsol": 2.71}, "principal_values_in_HSE06_MHz": [-10.2, -8.42, -0.89], "axis_of_b_in_HSE06": "-0.22 0.75 0.62", "quadrupole_coupling_eQVzz/h_MHz": {"HSE06": 6.79, "DD-PBE0": 6.8, "r²SCAN": 6.66, "PBEsol": 6.8}, "η_in_HSE06": 0.71}], "zero_field_splitting": {"about": "It's for H = D(Sz² − S(S+1)/3) + E(Sx² − Sy²), and has only the electrons' magnetic dipole interaction, in one spin-polarised determinant. That leaves out spin–orbit coupling, which matters beside heavier atoms, or where two spins share one atom or a diatomic. It isn't corrected for spin contamination, which can change it by tens of per cent. A D or an E under about 150 MHz can be wholly the supercell's, and where E is near D/3, D's sign means little. Unless symmetry makes it zero, a small E beside a large D is rough, and is given only as a bound. It missed its check against 8 measured centres in diamond, SiC and h-BN: HSE06's median error in D's size was 42%, with 6 too large, and PBEsol's was 23%.", "D_MHz": {"HSE06": 20244, "DD-PBE0": 20883, "r²SCAN": 20339, "PBEsol": 16848}, "size_of_E_MHz": {"HSE06": "under 330", "DD-PBE0": "under 350", "r²SCAN": "under 340", "PBEsol": "under 270"}, "axis_in_HSE06": "0.30 0.52 0.80"}, "agreement_between_methods": {"about": "Each is against HSE06. The overlap is 1 − Σ|s − s′|/Σ(|s| + |s′|) over all atoms, and is 1 where their spins are the same. The counts and the mean are over the shells above that have a principal value of 5 MHz or more in HSE06, and the mean is of the changes' sizes, in the principal value whose axis lies nearest to that of HSE06's largest.", "DD-PBE0": {"overlap_of_the_atoms'_spins": 0.99, "shells_with_the_same_sign_of_a": "8 of 8", "same_strongest_shell": true, "mean_change_in_the_largest_principal_value_percent": 6}, "r²SCAN": {"overlap_of_the_atoms'_spins": 0.98, "shells_with_the_same_sign_of_a": "8 of 8", "same_strongest_shell": false, "mean_change_in_the_largest_principal_value_percent": 14}, "PBEsol": {"overlap_of_the_atoms'_spins": 0.95, "shells_with_the_same_sign_of_a": "7 of 8", "same_strongest_shell": true, "mean_change_in_the_largest_principal_value_percent": 28}}, "host_crystal": {"space_group": "R-3c", "primitive_cell_Å": ["-4.7596 0.0000 0.0000", "2.3798 -4.1219 0.0000", "-2.3798 1.3740 4.3321"], "supercell_matrix": [[-2, -3, -1], [0, 2, -1], [3, 0, -1]], "nearest_image_Å": 12.7}, "run_times": ["a rough start in PBEsol or PBEsol+U, an HSE06 relaxation, and the couplings in HSE06 and then in the three other methods, in VASP (190 atoms): 6,741 s on 16 vCPUs (AMD EPYC)."]}